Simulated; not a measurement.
{"formula": "Tm2NiSn6", "space_group": "Cmmm", "property": "surface energy and work function", "of": {"face": "(0 0 1)", "terminations": ["NiSn4, with Tm2Sn2 at 2.18 Å beneath it as cut", "Tm2Sn2, with NiSn4 at 2.18 Å beneath it as cut"]}, "method": {"name": "r²SCAN on a slab", "program": "our DFT code", "known_error": "In our r²SCAN tests, work functions were 0.2 eV too low on average and up to 0.7 (37 faces of 16 crystals), and five elements' mean surface energies within 21% of measurement; compounds' are untested."}, "notes": ["The slab has no spin, so any moment that Ni would take up at the face is left out.", "The surface stress is rough: in our test on one face of a metal, it went from 0.8 to 1.9 N/m with the mesh and the thickness.", "The cut breaks 16.4 Tm–Sn (3.14 to 3.44 Å), 8.2 Sn–Sn (3.07 Å) and 4.1 Ni–Sn (2.68 Å) bonds per nm², for the two new faces together.", "The slab's two sides differ, so its energy and stress are their means, and any pair of numbers is in the order of the terminations.", "The slab is bare and stoichiometric. A learned potential (PET-OMat) chose its cut and starting positions, from which r²SCAN relaxed it, with its middle held. A reconstruction may have been missed, and no other thickness was tried.", "The values leave out spin–orbit coupling.", "The remaining notes are on the crystal's structure and ground state.", "Tm is calculated as trivalent, with its 4f electrons held in the core, so their moment and levels are left out. Its PAW file is pslibrary's, regenerated with an added f projector that was set by agreement with VASP.", "The ground state's values with spin–orbit coupling are our DFT code's without it, plus the changes that VASP finds in r²SCAN, since our DFT code can't add it with our PAW files that hold 4f electrons in the core."], "structure": {"cell": {"a": 4.307, "b": 22.588, "c": 4.363}, "sites": [["Tm", "4i", 0, 0.1765, 0], ["Ni", "2c", 0.5, 0, 0.5], ["Sn", "4i", 0, 0.4309, 0], ["Sn", "4j", 0, 0.0699, 0.5], ["Sn", "4j", 0, 0.2942, 0.5]], "relaxed_in": "r²SCAN", "starting_structure": "a calculated one from the Materials Project", "slab": {"atoms": 27, "thickness_A": 13.1, "surface_cell": {"a": 4.31, "b": 11.5, "gamma": 100.8}}}, "values": {"mean_surface_energy_J_per_m2": 1.07, "work_function_eV": [4.63, 3.74], "mean_tensile_surface_stress_averaged_over_directions_N_per_m": 1.2, "outer_atoms_move_out_from_slab_middle_A": [{"Ni": -0.22, "Sn": 0.07}, {"Tm": -0.13, "Sn": 0.11}]}, "ground_state": {"method": "r²SCAN", "program": "our DFT code", "energy_above_hull_meV_per_atom": 0, "magnetic_order_without_4f_moments": "none"}, "notes_on_the_results": {"notes": ["Another cut of this face gives 1.1 J/m²."]}, "run_times": {"this_property": ["The learned potential PET-OMat, first guess at the structure, which DFT may not use (9 atoms): 15 s on 4 vCPUs (Intel Xeon).", "The learned potential PET-OMat, screening and relaxations of candidate slabs, 4 runs (at most 112 atoms): from 26 s (1 face) to 3.5 min (14 faces) on 16 vCPUs, summing to 5.4 min.", "Our DFT code, r²SCAN relaxation in a fixed cell, 5 runs (cell with vacuum): from 22 s (9 atoms, 81 k-points, 4 steps) to 2.7 min (27 atoms, 36 k-points, 6 steps) on 16 vCPUs (Intel Xeon), summing to 6.8 min.", "Our DFT code, r²SCAN single point (9 atoms, 169 k-points, cell with vacuum): 77 s on 4 vCPUs (Intel Xeon).", "Our DFT code, r²SCAN single point, 7 runs: from 34 s (9 atoms, 1,014 k-points) to 2.3 min (27 atoms, 65 k-points, cell with vacuum) on 16 vCPUs (Intel Xeon), summing to 9.0 min.", "Together these used 5.8 vCPU-hours.", "These runs were for 5 cuts of its faces together."]}}